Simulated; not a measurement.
{"formula": "YNi2B2C", "space_group": "I4/mmm", "property": "the elastic constants, and the bulk, shear and Young's moduli", "method": {"name": "small strains, starting from the crystal as relaxed in r²SCAN+D4", "program": "our DFT code", "run_in": "r²SCAN+D4", "as_run": ["Our DFT code strained the relaxed crystal, in r²SCAN+D4."], "in_general": "The cell is strained slightly along each independent direction, its atoms are relaxed, and the elastic constants are read from the stresses, in the ground state's own method and magnetic order. The moduli are Hill's means for a dense polycrystal at 0 K. They say how a perfect crystal gives at first, and nothing of when it yields or breaks. Our DFT code, VASP or ABINIT gives the forces and stresses, and our own scripts fit the constants to them. Outside our DFT code they also relax the atoms, and they correct VASP's stress for its cutoff."}, "notes": ["Our DFT code strained the relaxed crystal, in r²SCAN+D4."], "structure": {"cell": {"a": 3.508, "c": 10.374}, "sites": [["Y", "2a", 0, 0, 0], ["Ni", "4d", 0, 0.5, 0.25], ["B", "4e", 0, 0, 0.3563], ["C", "2b", 0, 0, 0.5]], "relaxed_in": "r²SCAN+D4", "starting_structure": "a calculated one from the Materials Project"}, "values": {"bulk_modulus_in_GPa": 199, "shear_modulus_in_GPa": 83, "Young's_modulus_in_GPa": 220}, "notes_on_the_results": {"notes": ["Elastic constants in GPa (atoms relaxed under strains of about 2%, x along a and y in the plane of a and b): C₁₁ = 307, C₁₂ = 150, C₁₃ = 147, C₃₃ = 288, C₄₄ = 68.7, C₆₆ = 143.", "A polycrystal, by Hill's mean: bulk modulus 199 GPa, shear modulus 83.5 GPa, Young's modulus 220 GPa, Poisson's ratio 0.32.", "A scan of these strained cells with the program dftd4 found no sharp step in D4."]}, "run_times": {"this_calculation": ["Our DFT code, r²SCAN+D4 relaxation in a fixed cell for the elastic constants, 5 runs (6 atoms, 19×19×19 k-mesh): from 32 s (3 steps) to 2.1 min (4 steps) on 16 vCPUs, summing to 5.5 min.", "dftd4, D4 dispersion coefficients under strain (6 atoms): 1 s on 4 vCPUs (AMD EPYC).", "Together these used 89 vCPU-minutes."]}}